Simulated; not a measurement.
{"formula": "Hf3ZrO8", "space_group": "P1", "property": "surface energy and band edges", "of": {"face": "(-1 1 1)", "terminations": ["O, with O at 0.08 Å, O at 0.41 Å and Hf at 0.83 Å beneath it as cut", "O, with O at 0.28 Å and O at 0.39 Å beneath it as cut"]}, "method": {"name": "r²SCAN on a slab", "program": "dft"}, "notes": ["The cut breaks 11.0 Hf–O (2.03 to 2.24 Å) and 4.4 Zr–O (2.13 to 2.15 Å) bonds per nm², for the two new faces together.", "The slab's two sides differ, so its energy and stress are their means, and any pair of numbers is in the order of the terminations.", "The slab is bare and stoichiometric. A learned potential (PET-OMat) chose its cut.", "The values leave out spin–orbit coupling.", "The remaining notes are on the crystal's structure and ground state.", "The gap in r²SCAN is typically 20 to 30% too narrow, by our tests."], "caution": "Some of these results are doubtful; see the notes after them.", "structure": {"cell": {"a": 5.041, "b": 5.069, "c": 5.256, "alpha": 90.09, "beta": 90.01, "gamma": 90.15}, "sites": [["Hf", "1a", 0, 0, 0], ["Hf", "1a", 0, 0.5007, 0.4353], ["Hf", "1a", 0.5346, 0.5004, 0.9356], ["Zr", "1a", 0.5329, 0.0008, 0.4989], ["O", "1a", 0.1954, 0.1417, 0.3358], ["O", "1a", 0.2008, 0.6429, 0.1035], ["O", "1a", 0.3369, 0.1406, 0.8374], ["O", "1a", 0.3373, 0.6371, 0.6027], ["O", "1a", 0.7301, 0.2514, 0.1981], ["O", "1a", 0.7312, 0.7498, 0.2353], ["O", "1a", 0.8069, 0.2504, 0.7001], ["O", "1a", 0.8076, 0.7491, 0.7367]], "relaxed_in": "r²SCAN", "starting_structure": "an ordered model of a disordered alloy, made by putting other elements into a structure from the Materials Project or the Crystallography Open Database and relaxing it with the learned potential PET-OMat", "slab": {"atoms": 72, "thickness_A": 17.7, "surface_cell": {"a": 7.14, "b": 7.28, "gamma": 60.9}}}, "values": {"mean_surface_energy_J_per_m2": null, "ionisation_energy_eV": null, "electron_affinity_eV": null}, "ground_state": {"method": "r²SCAN", "program": "dft", "energy_above_hull_meV_per_atom": 20, "magnetic_order": "none"}, "notes_on_the_results": {"notes": ["As cut, the slab has an electric field inside, from a polar cut or from charge that passes between its sides, and it wasn't relaxed. Another termination of this face needn't have one. Such a field tilts a slab's levels, and makes its energy depend on its thickness. So its figures are unreliable, and none is given as a value."], "on_the_method": {"known_error": "None applies, since it gives no value."}}, "run_times": {"this_property": ["The learned potential PET-OMat, first guess at the structure, which DFT may not use (12 atoms): 9 s on 4 vCPUs (Intel Xeon).", "The learned potential PET-OMat, screening and relaxations of candidate slabs, 6 runs (at most 128 atoms): from 92 s (1 face) to 3.4 min (12 faces) on 16 vCPUs, summing to 12 min.", "r²SCAN single point, 24 runs: from 20 s (36 atoms, 16 k-points, cell with vacuum) to 17 min (144 atoms, 40 k-points, cell with vacuum) on 16 vCPUs (AMD EPYC), summing to 84 min.", "r²SCAN single point, 10 runs: from 10 s (12 atoms, 80 k-points) to 55 s (24 atoms, 54 k-points) on 4 vCPUs, summing to 3.6 min.", "r²SCAN relaxation in a fixed cell, 2 runs (12 k-points, cell with vacuum): 30 s (36 atoms, 6 steps) and 85 s (60 atoms, 8 steps) on 16 vCPUs (AMD EPYC).", "r²SCAN single point with band energies (60 atoms, 12 k-points, bands at 29 k-points, cell with vacuum): 79 s on 16 vCPUs (AMD EPYC).", "r²SCAN single point with band energies, 2 runs (12 atoms, bands at 1 k-point): 8 s (36 k-points) and 9 s (48 k-points) on 4 vCPUs (AMD EPYC).", "HSE06 single point with band energies (12 atoms, 36 k-points, bands at 2 k-points): 36 s on 16 vCPUs (AMD EPYC).", "HSE06 single point (36 atoms, 6 k-points, cell with vacuum): 8.5 min on 16 vCPUs (AMD EPYC).", "Together these used 29 vCPU-hours.", "These runs were for 10 cuts of its faces together."]}}